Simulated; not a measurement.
{"formula": "Sn3W(PO4)6", "space_group": "R3", "property": "infrared spectrum", "method": {"name": "r²SCAN, from the harmonic vibrations at Γ and the Born charges", "program": "dft", "known_error": "In our tests of r²SCAN on 200 measured infrared and Raman lines of 41 crystals, half of the frequencies were within 1.6% and nine in ten within 7%, soft ones worst, but no intensity was compared with a measurement."}, "notes": ["By symmetry, the optical modes are 33A + 33E, seen in both Raman and infrared spectra.", "Only a few kinds of bond are examined in naming a mode's motion, so it may also stretch others.", "The lines are at their harmonic, transverse frequencies. Stability away from Γ wasn't calculated. Intensities are areas, averaged over directions and for a mole of the formula as it's written. A relative one has the largest as 100. Brackets give the direction of the field that is absorbed. Only the main shares of the kinetic energy are given.", "The values leave out spin–orbit coupling.", "The remaining notes are on the crystal's structure and ground state.", "In a wide-gap oxide of Ti, V, Nb, Ta, Mo or W, the gap in r²SCAN is typically 0 to 15% below the measured edge of absorption, by our tests.", "With spin–orbit coupling a gap in r²SCAN is usually too narrow, so it needn't be nearer the real one than the gap without."], "values": {"infrared_active_lines": 66, "strongest_line_cm-1": 872, "its_intensity_km_per_mol": 7942, "total_intensity_km_per_mol": 35774, "highest_polar_longitudinal_frequency_cm-1": 1289, "lines": [{"frequency_cm-1": 64, "symmetry": "E (⊥ c)", "relative_intensity": 0, "raman_active": true, "kinetic_energy": "O 85%", "motion": "turns PO₄ groups"}, {"frequency_cm-1": 103, "symmetry": "E (⊥ c)", "relative_intensity": 0, "raman_active": true, "kinetic_energy": "O 73%"}, {"frequency_cm-1": 109, "symmetry": "A (∥ c)", "relative_intensity": 0, "raman_active": true, "kinetic_energy": "O 46%, Sn 46%"}, {"frequency_cm-1": 120, "symmetry": "E (⊥ c)", "relative_intensity": 0, "raman_active": true, "kinetic_energy": "O 68%"}, {"frequency_cm-1": 132, "symmetry": "A (∥ c)", "relative_intensity": 0, "raman_active": true, "kinetic_energy": "O 48%, W 23%, Sn 20%"}, {"frequency_cm-1": 133, "symmetry": "E (⊥ c)", "relative_intensity": 0, "raman_active": true, "kinetic_energy": "O 49%, Sn 35%"}, {"frequency_cm-1": 138, "symmetry": "A (∥ c)", "relative_intensity": 0, "raman_active": true, "kinetic_energy": "O 71%, Sn 22%", "motion": "turns PO₄ groups"}, {"frequency_cm-1": 153, "symmetry": "E (⊥ c)", "relative_intensity": 0, "raman_active": true, "kinetic_energy": "O 44%, Sn 39%"}, {"frequency_cm-1": 158, "symmetry": "A (∥ c)", "relative_intensity": 0, "raman_active": true, "kinetic_energy": "O 53%, Sn 24%, P 22%", "motion": "shifts PO₄ groups"}, {"frequency_cm-1": 159, "symmetry": "A (∥ c)", "relative_intensity": 2, "raman_active": true, "kinetic_energy": "O 63%, P 24%", "motion": "shifts PO₄ groups"}, {"frequency_cm-1": 163, "symmetry": "E (⊥ c)", "relative_intensity": 0, "raman_active": true, "kinetic_energy": "O 40%, Sn 25%, W 20%"}, {"frequency_cm-1": 176, "symmetry": "A (∥ c)", "relative_intensity": 0, "raman_active": true, "kinetic_energy": "O 74%, Sn 21%", "motion": "turns PO₄ groups"}, {"frequency_cm-1": 193, "symmetry": "E (⊥ c)", "relative_intensity": 8, "raman_active": true, "kinetic_energy": "O 73%, Sn 21%"}, {"frequency_cm-1": 195, "symmetry": "A (∥ c)", "relative_intensity": 0, "raman_active": true, "kinetic_energy": "O 94%", "motion": "turns PO₄ groups"}, {"frequency_cm-1": 202, "symmetry": "E (⊥ c)", "relative_intensity": 0, "raman_active": true, "kinetic_energy": "O 82%"}, {"frequency_cm-1": 217, "symmetry": "A (∥ c)", "relative_intensity": 4, "raman_active": true, "kinetic_energy": "O 76%, Sn 18%"}, {"frequency_cm-1": 232, "symmetry": "A (∥ c)", "relative_intensity": 0, "raman_active": true, "kinetic_energy": "O 73%"}, {"frequency_cm-1": 239, "symmetry": "E (⊥ c)", "relative_intensity": 7, "raman_active": true, "kinetic_energy": "O 58%, Sn 30%"}, {"frequency_cm-1": 252, "symmetry": "A (∥ c)", "relative_intensity": 2, "raman_active": true, "kinetic_energy": "O 62%, W 23%"}, {"frequency_cm-1": 255, "symmetry": "E (⊥ c)", "relative_intensity": 1, "raman_active": true, "kinetic_energy": "O 87%", "motion": "turns PO₄ groups"}, {"frequency_cm-1": 264, "symmetry": "A (∥ c)", "relative_intensity": 5, "raman_active": true, "kinetic_energy": "O 71%, Sn 23%"}, {"frequency_cm-1": 290, "symmetry": "E (⊥ c)", "relative_intensity": 2, "raman_active": true, "kinetic_energy": "O 64%, Sn 16%"}, {"frequency_cm-1": 303, "symmetry": "A (∥ c)", "relative_intensity": 0, "raman_active": true, "kinetic_energy": "O 76%, P 17%", "motion": "shifts PO₄ groups"}, {"frequency_cm-1": 306, "symmetry": "E (⊥ c)", "relative_intensity": 7, "raman_active": true, "kinetic_energy": "O 78%"}, {"frequency_cm-1": 327, "symmetry": "E (⊥ c)", "relative_intensity": 5, "raman_active": true, "kinetic_energy": "O 89%"}, {"frequency_cm-1": 335, "symmetry": "A (∥ c)", "relative_intensity": 0, "raman_active": true, "kinetic_energy": "O 77%"}, {"frequency_cm-1": 347, "symmetry": "E (⊥ c)", "relative_intensity": 19, "raman_active": true, "kinetic_energy": "O 74%, Sn 18%"}, {"frequency_cm-1": 352, "symmetry": "A (∥ c)", "relative_intensity": 4, "raman_active": true, "kinetic_energy": "O 82%"}, {"frequency_cm-1": 364, "symmetry": "A (∥ c)", "relative_intensity": 9, "raman_active": true, "kinetic_energy": "O 83%"}, {"frequency_cm-1": 372, "symmetry": "E (⊥ c)", "relative_intensity": 3, "raman_active": true, "kinetic_energy": "O 83%"}, {"frequency_cm-1": 386, "symmetry": "E (⊥ c)", "relative_intensity": 6, "raman_active": true, "kinetic_energy": "O 94%", "motion": "bends PO₄ groups"}, {"frequency_cm-1": 412, "symmetry": "E (⊥ c)", "relative_intensity": 0, "raman_active": true, "kinetic_energy": "O 90%", "motion": "bends PO₄ groups"}, {"frequency_cm-1": 425, "symmetry": "E (⊥ c)", "relative_intensity": 2, "raman_active": true, "kinetic_energy": "O 97%", "motion": "bends PO₄ groups"}, {"frequency_cm-1": 425, "symmetry": "A (∥ c)", "relative_intensity": 0, "raman_active": true, "kinetic_energy": "O 98%", "motion": "bends PO₄ groups"}, {"frequency_cm-1": 438, "symmetry": "A (∥ c)", "relative_intensity": 1, "raman_active": true, "kinetic_energy": "O 94%", "motion": "bends PO₄ groups"}, {"frequency_cm-1": 441, "symmetry": "A (∥ c)", "relative_intensity": 0, "raman_active": true, "kinetic_energy": "O 86%", "motion": "bends PO₄ groups"}, {"frequency_cm-1": 451, "symmetry": "E (⊥ c)", "relative_intensity": 0, "raman_active": true, "kinetic_energy": "O 95%", "motion": "bends PO₄ groups"}, {"frequency_cm-1": 464, "symmetry": "A (∥ c)", "relative_intensity": 0, "raman_active": true, "kinetic_energy": "O 92%", "motion": "bends PO₄ groups"}, {"frequency_cm-1": 536, "symmetry": "E (⊥ c)", "relative_intensity": 2, "raman_active": true, "kinetic_energy": "O 59%, P 40%", "motion": "bends PO₄ groups"}, {"frequency_cm-1": 552, "symmetry": "A (∥ c)", "relative_intensity": 2, "raman_active": true, "kinetic_energy": "O 49%, P 46%", "motion": "bends PO₄ groups"}, {"frequency_cm-1": 554, "symmetry": "E (⊥ c)", "relative_intensity": 2, "raman_active": true, "kinetic_energy": "O 56%, P 42%", "motion": "bends PO₄ groups"}, {"frequency_cm-1": 564, "symmetry": "A (∥ c)", "relative_intensity": 0, "raman_active": true, "kinetic_energy": "O 63%, P 36%", "motion": "bends PO₄ groups"}, {"frequency_cm-1": 572, "symmetry": "E (⊥ c)", "relative_intensity": 6, "raman_active": true, "kinetic_energy": "O 57%, P 37%", "motion": "bends PO₄ groups"}, {"frequency_cm-1": 574, "symmetry": "A (∥ c)", "relative_intensity": 0, "raman_active": true, "kinetic_energy": "O 61%, P 38%", "motion": "bends PO₄ groups"}, {"frequency_cm-1": 587, "symmetry": "E (⊥ c)", "relative_intensity": 0, "raman_active": true, "kinetic_energy": "O 59%, P 34%", "motion": "bends PO₄ groups"}, {"frequency_cm-1": 588, "symmetry": "A (∥ c)", "relative_intensity": 0, "raman_active": true, "kinetic_energy": "O 59%, P 34%", "motion": "bends PO₄ groups"}, {"frequency_cm-1": 623, "symmetry": "A (∥ c)", "relative_intensity": 7, "raman_active": true, "kinetic_energy": "O 54%, P 46%", "motion": "bends PO₄ groups"}, {"frequency_cm-1": 629, "symmetry": "E (⊥ c)", "relative_intensity": 0, "raman_active": true, "kinetic_energy": "O 56%, P 41%", "motion": "bends PO₄ groups"}, {"frequency_cm-1": 648, "symmetry": "E (⊥ c)", "relative_intensity": 3, "raman_active": true, "kinetic_energy": "O 58%, P 37%", "motion": "bends PO₄ groups"}, {"frequency_cm-1": 659, "symmetry": "A (∥ c)", "relative_intensity": 0, "raman_active": true, "kinetic_energy": "O 58%, P 35%", "motion": "bends PO₄ groups"}, {"frequency_cm-1": 872, "symmetry": "E (⊥ c)", "relative_intensity": 100, "raman_active": true, "kinetic_energy": "O 77%, P 23%", "motion": "stretches P–O antisymmetrically"}, {"frequency_cm-1": 892, "symmetry": "A (∥ c)", "relative_intensity": 53, "raman_active": true, "kinetic_energy": "O 77%, P 23%", "motion": "stretches P–O antisymmetrically"}, {"frequency_cm-1": 905, "symmetry": "E (⊥ c)", "relative_intensity": 8, "raman_active": true, "kinetic_energy": "O 80%, P 20%", "motion": "stretches P–O antisymmetrically"}, {"frequency_cm-1": 1057, "symmetry": "E (⊥ c)", "relative_intensity": 3, "raman_active": true, "kinetic_energy": "O 85%", "motion": "stretches P–O"}, {"frequency_cm-1": 1073, "symmetry": "E (⊥ c)", "relative_intensity": 4, "raman_active": true, "kinetic_energy": "O 87%", "motion": "stretches P–O"}, {"frequency_cm-1": 1073, "symmetry": "A (∥ c)", "relative_intensity": 12, "raman_active": true, "kinetic_energy": "O 89%", "motion": "stretches P–O"}, {"frequency_cm-1": 1091, "symmetry": "E (⊥ c)", "relative_intensity": 16, "raman_active": true, "kinetic_energy": "O 64%, P 35%", "motion": "stretches P–O antisymmetrically"}, {"frequency_cm-1": 1095, "symmetry": "A (∥ c)", "relative_intensity": 0, "raman_active": true, "kinetic_energy": "O 95%", "motion": "stretches P–O"}, {"frequency_cm-1": 1118, "symmetry": "E (⊥ c)", "relative_intensity": 3, "raman_active": true, "kinetic_energy": "O 69%, P 31%", "motion": "stretches P–O antisymmetrically"}, {"frequency_cm-1": 1127, "symmetry": "A (∥ c)", "relative_intensity": 8, "raman_active": true, "kinetic_energy": "O 66%, P 34%", "motion": "stretches P–O antisymmetrically"}, {"frequency_cm-1": 1131, "symmetry": "E (⊥ c)", "relative_intensity": 75, "raman_active": true, "kinetic_energy": "O 67%, P 33%", "motion": "stretches P–O antisymmetrically"}, {"frequency_cm-1": 1153, "symmetry": "A (∥ c)", "relative_intensity": 24, "raman_active": true, "kinetic_energy": "O 71%, P 28%", "motion": "stretches P–O antisymmetrically"}, {"frequency_cm-1": 1160, "symmetry": "E (⊥ c)", "relative_intensity": 21, "raman_active": true, "kinetic_energy": "O 68%, P 32%", "motion": "stretches P–O antisymmetrically"}, {"frequency_cm-1": 1165, "symmetry": "A (∥ c)", "relative_intensity": 4, "raman_active": true, "kinetic_energy": "O 72%, P 28%", "motion": "stretches P–O antisymmetrically"}, {"frequency_cm-1": 1238, "symmetry": "A (∥ c)", "relative_intensity": 3, "raman_active": true, "kinetic_energy": "O 66%, P 34%", "motion": "stretches P–O antisymmetrically"}, {"frequency_cm-1": 1280, "symmetry": "A (∥ c)", "relative_intensity": 2, "raman_active": true, "kinetic_energy": "O 66%, P 34%", "motion": "stretches P–O antisymmetrically"}]}, "structure": {"cell": {"a": 8.501, "c": 22.473}, "sites": [["Sn", "3a", 0, 0, 0], ["Sn", "3a", 0, 0, 0.2136], ["Sn", "3a", 0, 0, 0.5054], ["W", "3a", 0, 0, 0.7152], ["P", "9b", 0.0466, 0.3797, 0.2737], ["P", "9b", 0.0533, 0.6702, 0.7756], ["O", "9b", 0.0072, 0.8092, 0.0507], ["O", "9b", 0.026, 0.2052, 0.9491], ["O", "9b", 0.0723, 0.2211, 0.5568], ["O", "9b", 0.0873, 0.2262, 0.2645], ["O", "9b", 0.1528, 0.4825, 0.3319], ["O", "9b", 0.1555, 0.6709, 0.4309], ["O", "9b", 0.1772, 0.7284, 0.1207], ["O", "9b", 0.1879, 0.7442, 0.8269]], "relaxed_in": "r²SCAN", "starting_structure": "a calculated one from the Alexandria database"}, "ground_state": {"method": "r²SCAN", "program": "dft", "energy_above_hull_meV_per_atom": 5, "magnetic_order": "none"}, "notes_on_the_results": {"notes": ["The Born charges, as means over directions and each element's atoms, are 4.60 for Sn, 7.21 for W, 4.11 for P and −1.90 for O. A line's dipole needn't follow from the mean Born charges, since their principal values run from 3.07 to 5.45 for P and from −5.14 to −0.84 for O."]}, "run_times": {"this_property": ["r²SCAN DFPT Γ-point phonons, permittivity and Born charges with their ground state (34 atoms, 25 k-points, further k-points of its own for the field's response): 4.0 min on 16 vCPUs (Intel Xeon)."]}}